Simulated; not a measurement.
{"formula": "CaCuSiO4·H2O", "space_group": "P2_1/c", "property": "a calculation that gave no result", "of": {"calculation": "magnetocrystalline anisotropy", "settings": {"functional": "r2SCAN", "self-consistent": false}}, "method": {"name": "magnetocrystalline anisotropy, for the crystal as relaxed in r²SCAN+U (U = 3 eV on Cu)", "program": "dft"}, "notes": ["The remaining notes are on the crystal's structure and ground state.", "In our tests on ten oxides and oxychlorides of divalent Cu, the gap in r²SCAN with a U missed measured ones by 0.4 eV on average, and was from 1.0 too narrow to 0.4 too wide.", "r²SCAN+U can choose the wrong magnetic order, or give one to a crystal that really has none."], "structure": {"cell": {"a": 5.02, "b": 16.082, "c": 5.342, "beta": 102.98}, "sites": [["Ca", "4e", 0.1503, 0.1767, 0.3448], ["Cu", "2a", 0, 0, 0], ["Cu", "2d", 0.5, 0, 0.5], ["H", "4e", 0.1505, 0.6684, 0.7346], ["H", "4e", 0.3278, 0.739, 0.9097], ["Si", "4e", 0.4796, 0.1117, 0.9695], ["O", "4e", 0.1462, 0.7088, 0.8718], ["O", "4e", 0.1868, 0.6034, 0.4658], ["O", "4e", 0.344, 0.0543, 0.1685], ["O", "4e", 0.3448, 0.0859, 0.6729], ["O", "4e", 0.3982, 0.2062, 0.0271]], "relaxed_in": "r²SCAN+U (U = 3 eV on Cu)", "starting_structure": "a measured one from the Crystallography Open Database"}, "ground_state": {"method": "r²SCAN+U", "program": "dft", "energy_above_hull_meV_per_atom": 0, "magnetic_order": "antiferromagnetic"}, "notes_on_the_results": {"notes": ["The anisotropy is not settled, since second variation couldn't be solved, and self-consistent runs alone aren't made for an order of so low a symmetry. The finest k-mesh has 12 points, with a smearing of 0.05 eV."]}, "run_times": {"this_calculation": ["r²SCAN single point with force-theorem magnetic anisotropy, stopped by an error (80 atoms, 12 k-points, spin-polarised): 7.2 min on 16 vCPUs (AMD EPYC).", "r²SCAN single point (80 atoms, 12 k-points, spin-polarised): 70 s on 16 vCPUs (Intel Xeon).", "pymatgen, Ewald sums of magnetic dipoles: 1 s on 4 vCPUs (AMD EPYC).", "Together these used 2.2 vCPU-hours."]}}